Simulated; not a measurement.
{"formula": "CsFeTi2O6", "space_group": "C2/c", "property": "band gap", "method": {"name": "HSE06, without phonons or spin–orbit coupling", "program": "dft", "known_error": "In our tests on 44 magnetic insulators of 3d metals, HSE06 missed the measured gap, mostly an edge of absorption, by 0.7 eV on average, and was usually too wide."}, "notes": ["Whether the gap is direct is judged in the zone of the magnetic cell, which is twice as large as the crystal's primitive cell and folds its bands.", "Excitations within a partly filled d shell can absorb light far below this gap.", "The remaining notes are on the crystal's structure and ground state.", "r²SCAN+U can choose the wrong magnetic order, or give one to a crystal that really has none."], "values": {"band_gap_eV": 3.98, "gap_type": "indirect", "least_direct_gap_eV": 4.06, "sizes_of_the_largest_moments_within_atomic_spheres_μB": {"Fe": 3.79, "O": 0.13}}, "structure": {"cell": {"a": 9.045, "b": 12.47, "c": 6.255, "beta": 109.05}, "sites": [["Cs", "4e", 0, 0.1005, 0.25], ["Fe", "4e", 0, 0.7844, 0.25], ["Ti", "8f", 0.1355, 0.4217, 0.1385], ["O", "8f", 0.0475, 0.2978, 0.0104], ["O", "8f", 0.1231, 0.4721, 0.4262], ["O", "8f", 0.1608, 0.1164, 0.7672]], "relaxed_in": "r²SCAN+U (U = 2.5 eV on Fe and 1.4 eV on Ti)", "starting_structure": "a calculated one from the Alexandria database"}, "ground_state": {"method": "r²SCAN+U", "program": "dft", "energy_above_hull_meV_per_atom": 89, "band_gap_eV": 2.99, "magnetic_order": "antiferromagnetic"}, "run_times": {"this_property": ["HSE06 single point with band energies (40 atoms, 12 k-points, bands at 6 k-points, spin-polarised): 2.5 min on 32 vCPUs (Intel Xeon)."]}}